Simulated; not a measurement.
{"formula": "NiIn4", "space_group": "Im-3m", "property": "electric field gradients and quadrupole couplings", "method": {"name": "r²SCAN", "program": "dft", "known_error": "In our tests on 74 crystals, 83 quadrupole couplings of various elements lay typically 10% from the measured ones, and within 25% four times in five, though small ones can be far off."}, "notes": ["The gradients are for atoms at rest. Vzz is the tensor's principal value of largest size. A coupling is the size of eQVzz/h, for the isotope's tabulated quadrupole moment Q (Stone, IAEA, INDC(NDS)-0833, 2021).", "Spin–orbit coupling is left out, which can move the gradients at and beside In. In our tests it moved some heavy elements' by next to nothing, and Bi's in Bi₂Se₃ by over half."], "values": {"sites": {"Ni": {"Vzz_1e21_V_per_m2": 0.0}, "In": {"Vzz_1e21_V_per_m2": -15.9, "asymmetry": 0.0, "Vzz_axis": "along ⟨111⟩ (towards a neighbouring Ni)", "isotope": "115In", "quadrupole_coupling_size_MHz": 296, "highest_NQR_line_MHz": 49.4}}}, "structure": {"cell": {"a": 6.112}, "sites": [["Ni", "2a", 0, 0, 0], ["In", "8c", 0.25, 0.25, 0.25]], "relaxed_in": "r²SCAN", "starting_structure": "a calculated one from the Alexandria database"}, "ground_state": {"method": "r²SCAN", "program": "dft", "energy_above_hull_meV_per_atom": 49, "magnetic_order": "none"}, "notes_on_the_results": {"notes": ["Among the atoms of In, Vzz lies along 4 different directions.", "By Löwdin's projections, In's p orbital along the axis of Vzz holds 0.78 electrons, and the two across it 0.61 each on average. These counts move charge from anions to cations, so they compare only between sites with like neighbours, and to about 0.03 electron. In our tests an imbalance of under 0.2 electron followed the gradient poorly."]}, "run_times": {"this_property": ["r²SCAN single point with electric field gradients, 2 runs (5 atoms): 15 s (16×16×16 k-mesh) and 17 s (12×12×12 k-mesh) on 4 vCPUs (Intel Xeon).", "r²SCAN single point (5 atoms, 10×10×10 k-mesh): 5 s on 4 vCPUs (AMD EPYC).", "Together these used 2.5 vCPU-minutes."]}}